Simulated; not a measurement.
{"formula": "BaYPd8B2", "space_group": "P6/mmm", "property": "orbital make-up of the electronic states", "method": {"name": "r²SCAN, with Löwdin's projections of the states", "program": "our DFT code", "known_error": "In our tests on 61 crystals, our DFT code and VASP agreed within 0.05 eV on a centre and 1 point on a share nine times in ten, but another choice of orbitals often changes a share by 10 to 60% of itself, and typically moves a centre by 0.1 eV, or by 0.3 for an early metal's d and 0.7 for a metal's p."}, "notes": ["Our DFT code projects the states on free atoms' orbitals, made orthogonal by Löwdin's method, and our own script averages over energy, so counts and shares are approximate.", "A shell's centre is the mean energy of the middle 80% of its filled states, over all its element's atoms, and its marks are the means around their 10% and 90% points. Its count includes its share of the bonds, so a formally empty shell has one too.", "Energies are from the Fermi level, and states are counted down to −12 eV, or −17 for Ba 5p, Y 4d and B 2p. A shell may have gaps between its marks, so its centre is a mean and needn't be a level. Weight in a distant band can pull a mark far out, and the centre too.", "Densities of states are of both spins, and are converged to about 5%, except beside narrow peaks and in dips. Those at the Fermi level are averaged over about 0.1 eV, so beside a steep edge they take in its tail.", "The rest of the states lies in shells that aren't named, such as most elements' outer s, or in no orbital, as between the atoms. Most metals' empty p shells aren't projected on, so their neighbours' counts and shares take in part of that weight.", "The empty d shell of Ba is projected on for the shares, and not for the counts.", "The d shells of Ba and Y are wide enough to take in part of the neighbours' states, so their weight in the filled states and at the Fermi level can be too high.", "These states are calculated without spin–orbit coupling, which would split Ba 5p."], "values": {"filled_shells": {"Ba 5p": {"electrons_per_atom": 5.9, "centre_eV": -13.05, "lower_mark_eV": -13.1, "upper_mark_eV": -11.8}, "Y 4d": {"electrons_per_atom": 1.7, "centre_eV": -3.51, "lower_mark_eV": -7.4, "upper_mark_eV": -0.9}, "Pd 4d": {"electrons_per_atom": 9.3, "centre_eV": -3.25, "lower_mark_eV": -5.5, "upper_mark_eV": -1.3}, "B 2p": {"electrons_per_atom": 2.4, "centre_eV": -4.79, "lower_mark_eV": -6.5, "upper_mark_eV": -1.0}}, "states_at_the_fermi_level_per_eV_per_atom": 0.25, "mean_states_per_eV_per_atom_in_ranges_from_the_fermi_level": {"−1.5 to 0 eV": 0.69, "−0.3 to 0 eV": 0.22, "0 to 0.3 eV": 0.34, "0 to 1.5 eV": 0.45}, "shares_at_the_fermi_level_percent": {"Pd 4d": 37, "B 2p": 15, "Y 4d": 9, "Ba 5d": 9, "the rest": 31}, "states_at_the_fermi_level_per_eV_per_atom_of_its_element": {"Ba 5d": 0.26, "Y 4d": 0.26, "Pd 4d": 0.14, "B 2p": 0.22}}, "structure": {"cell": {"a": 5.49, "c": 7.627}, "sites": [["Ba", "1a", 0, 0, 0], ["Y", "1b", 0, 0, 0.5], ["Pd", "2c", "1/3", "2/3", 0], ["Pd", "6i", 0.5, 0, 0.3079], ["B", "2d", "1/3", "2/3", 0.5]], "relaxed_in": "r²SCAN", "starting_structure": "a calculated one, made by putting other elements into a structure from the Materials Project or the Crystallography Open Database and relaxing it with the learned potential PET-OMat"}, "ground_state": {"method": "r²SCAN", "program": "our DFT code", "energy_above_hull_meV_per_atom": 29, "magnetic_order": "none"}, "notes_on_the_results": {"notes": ["Within 1.5 eV of the Fermi level the density of states, per eV and atom and averaged over about 0.1 eV, is highest (1.25) at −1.40 eV. Within 1.5 eV of the Fermi level it is lowest (0.21) at −0.15 eV."]}, "run_times": {"this_property": ["Our DFT code, r²SCAN single point with density of states, 2 runs (12 atoms, 320 k-points, 1,764-point k-mesh for the density of states): 18 s each on 16 vCPUs (AMD EPYC).", "Of these, the runs added for the analysis of the shells (methods run: r²SCAN) used 4.8 vCPU-minutes.", "Of these, the runs added for the analysis of the Fermi level (methods run: r²SCAN) used 4.8 vCPU-minutes.", "A calculation may also rest on runs that weren't added for it."]}}